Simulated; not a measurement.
{"material": "amorphous Sc₀.₇La₀.₃O₁.₅ on GaN", "family": "amorphous insulators on GaN and silicon carbide", "design": {"channel": "GaN", "host": "Sc", "guest": "La", "share": 0.3, "nitrogen": 0}, "what": "one periodic stack of amorphous Sc₀.₇La₀.₃O₁.₅ and GaN(0001), with two interfaces", "formula": "Ga120La12Sc28H18N120O69", "method": "Quenched from the melt with the learned potential PET-MAD, and partly relaxed in r²SCAN with the channel's inner planes held. The barriers use this stack's line-up, HSE06 edges for the channel, and dielectric-dependent PBE0 edges for the vibrating glass. The channel is two mirrored halves, whose backs are capped with hydrogen and face each other across a gap.", "check_against_measurements": {"summary": "Barriers for holes were compared with 18 photoemission values from three groups, mostly of simple oxides on GaN. A change of insulator within one group's values was 0.63 eV off, against 1.03 eV for predicting no change, but among the metal oxides alone it was hardly better than predicting no change. Barriers for electrons failed the same check (1.6 eV off, no better than no change), and oxynitrides, the interface's own dipole and the other properties are unchecked.", "properties": {"barrier for holes": {"bar": "missed, with an error in a change of 0.63 eV, where 0.5 was allowed and predicting no change gives 1.03", "least_change_taken_as_resolved": "0.65 eV"}}, "failed": {"barrier for electrons": "an error in a change of 1.63 eV, against a bar of 0.50 and 1.60 for predicting no change"}}, "known_limit": "Against 12 measured cases on GaN and SiC, ten of this method's conduction edges were within about 0.8 eV, as often high as low. MgO's was about 3 eV too low, and that of an oxide of Al and Ti 1.5 eV too high. So a change in the barrier for electrons between insulators was no better than predicting none.", "caveats": ["By our own rule, a cell is partly crystallised if its cations' strongest Bragg peak is over half a perfect crystal's. Glassy ones have 0.15 to 0.4 of it, and some lie between.", "The hybrid's gaps of these glasses can miss those of real films by about 2 eV either way. Silica's is 9.9 eV against a measured 8.9 (Afanas'ev and Stesmans, 2000), and MgO's barriers on GaN are 2.3 eV for holes and 0.1 for electrons, against a measured 1.2 and 2.8 (Supardan and colleagues, 2019)."], "quench_ps": 13.8, "partly_crystallised": false, "strongest_bragg_peak_of_the_cations": 0.242, "barriers_ev": {"electrons": 1.97, "holes": 0.614}, "r2scan_gap_at_one_k_point_ev": 2.238, "largest_force_left_ev_angstrom": 0.063, "structure_from_learned_potential": {"lattice_angstrom": [[9.567, 5.524, 0.0], [-9.567, 5.524, 0.0], [0.0, 0.0, 46.329]], "sites_fractional": [["Ga", 0.0034, 0.508, 0.6088], ["Ga", 0.1792, 0.8403, 0.6064], ["Ga", 0.0015, 0.0023, 0.6062], ["Ga", 0.1704, 0.3386, 0.6075], ["Ga", 0.3305, 0.6644, 0.6048], ["Ga", 0.3355, 0.1722, 0.6064], ["Ga", 0.505, 0.5065, 0.6064], ["Ga", 0.6699, 0.8368, 0.6069], ["Ga", 0.5041, 0.0077, 0.595], ["Ga", 0.6705, 0.3391, 0.6053], ["Ga", 0.8363, 0.6715, 0.6093], ["Ga", 0.8384, 0.1716, 0.6018], ["N", 0.1678, 0.6695, 0.5918], ["N", 0.3369, 0.0086, 0.5904], ["N", 0.168, 0.1702, 0.5926], ["N", 0.3378, 0.5022, 0.5916], ["N", 0.5015, 0.8367, 0.5921], ["N", 0.5023, 0.3385, 0.5922], ["N", 0.6714, 0.672, 0.5929], ["N", 0.8345, 0.0002, 0.591], ["N", 0.6709, 0.1744, 0.5895], ["N", 0.8371, 0.5066, 0.5929], ["N", 0.0066, 0.8362, 0.5937], ["N", 0.0066, 0.343, 0.5924], ["Ga", 0.1659, 0.6664, 0.5499], ["Ga", 0.3305, 0.0008, 0.5481], ["Ga", 0.1664, 0.1674, 0.5502], ["Ga", 0.3339, 0.4992, 0.5497], ["Ga", 0.5004, 0.8308, 0.5487], ["Ga", 0.5001, 0.334, 0.5499], ["Ga", 0.6679, 0.6669, 0.5504], ["Ga", 0.8336, 0.9991, 0.5493], ["Ga", 0.6695, 0.1704, 0.5474], ["Ga", 0.835, 0.5022, 0.5505], ["Ga", 0.0002, 0.8332, 0.5508], ["Ga", 0.003, 0.3369, 0.55], ["N", 0.0, 0.5, 0.5357], ["N", 0.1667, 0.8333, 0.5357], ["N", 0.0, 0.0, 0.5357], ["N", 0.1667, 0.3333, 0.5357], ["N", 0.3333, 0.6667, 0.5357], ["N", 0.3333, 0.1667, 0.5357], ["N", 0.5, 0.5, 0.5357], ["N", 0.6667, 0.8333, 0.5357], ["N", 0.5, 0.0, 0.5357], ["N", 0.6667, 0.3333, 0.5357], ["N", 0.8333, 0.6667, 0.5357], ["N", 0.8333, 0.1667, 0.5357], ["Ga", 0.0, 0.5, 0.4935], ["Ga", 0.1667, 0.8333, 0.4935], ["Ga", 0.0, 0.0, 0.4935], ["Ga", 0.1667, 0.3333, 0.4935], ["Ga", 0.3333, 0.6667, 0.4935], ["Ga", 0.3333, 0.1667, 0.4935], ["Ga", 0.5, 0.5, 0.4935], ["Ga", 0.6667, 0.8333, 0.4935], ["Ga", 0.5, 0.0, 0.4935], ["Ga", 0.6667, 0.3333, 0.4935], ["Ga", 0.8333, 0.6667, 0.4935], ["Ga", 0.8333, 0.1667, 0.4935], ["N", 0.1667, 0.6667, 0.4797], ["N", 0.3333, 1.0, 0.4797], ["N", 0.1667, 0.1667, 0.4797], ["N", 0.3333, 0.5, 0.4797], ["N", 0.5, 0.8333, 0.4797], ["N", 0.5, 0.3333, 0.4797], ["N", 0.6667, 0.6667, 0.4797], ["N", 0.8333, 1.0, 0.4797], ["N", 0.6667, 0.1667, 0.4797], ["N", 0.8333, 0.5, 0.4797], ["N", 0.0, 0.8333, 0.4797], ["N", 1.0, 0.3333, 0.4797], ["Ga", 0.1667, 0.6667, 0.4374], ["Ga", 0.3333, 1.0, 0.4374], ["Ga", 0.1667, 0.1667, 0.4374], ["Ga", 0.3333, 0.5, 0.4374], ["Ga", 0.5, 0.8333, 0.4374], ["Ga", 0.5, 0.3333, 0.4374], ["Ga", 0.6667, 0.6667, 0.4374], ["Ga", 0.8333, 1.0, 0.4374], ["Ga", 0.6667, 0.1667, 0.4374], ["Ga", 0.8333, 0.5, 0.4374], ["Ga", 0.0, 0.8333, 0.4374], ["Ga", 1.0, 0.3333, 0.4374], ["N", 0.0, 0.5, 0.4236], ["N", 0.1667, 0.8333, 0.4236], ["N", 0.0, 0.0, 0.4236], ["N", 0.1667, 0.3333, 0.4236], ["N", 0.3333, 0.6667, 0.4236], ["N", 0.3333, 0.1667, 0.4236], ["N", 0.5, 0.5, 0.4236], ["N", 0.6667, 0.8333, 0.4236], ["N", 0.5, 0.0, 0.4236], ["N", 0.6667, 0.3333, 0.4236], ["N", 0.8333, 0.6667, 0.4236], ["N", 0.8333, 0.1667, 0.4236], ["Ga", 0.0, 0.5, 0.3814], ["Ga", 0.1667, 0.8333, 0.3814], ["Ga", 0.0, 0.0, 0.3814], ["Ga", 0.1667, 0.3333, 0.3814], ["Ga", 0.3333, 0.6667, 0.3814], ["Ga", 0.3333, 0.1667, 0.3814], ["Ga", 0.5, 0.5, 0.3814], ["Ga", 0.6667, 0.8333, 0.3814], ["Ga", 0.5, 0.0, 0.3814], ["Ga", 0.6667, 0.3333, 0.3814], ["Ga", 0.8333, 0.6667, 0.3814], ["Ga", 0.8333, 0.1667, 0.3814], ["N", 0.1667, 0.6667, 0.3676], ["N", 0.3333, 1.0, 0.3676], ["N", 0.1667, 0.1667, 0.3676], ["N", 0.3333, 0.5, 0.3676], ["N", 0.5, 0.8333, 0.3676], ["N", 0.5, 0.3333, 0.3676], ["N", 0.6667, 0.6667, 0.3676], ["N", 0.8333, 1.0, 0.3676], ["N", 0.6667, 0.1667, 0.3676], ["N", 0.8333, 0.5, 0.3676], ["N", 0.0, 0.8333, 0.3676], ["N", 1.0, 0.3333, 0.3676], ["H", 0.3333, 1.0, 0.3455], ["H", 0.1667, 0.1667, 0.3455], ["H", 0.3333, 0.5, 0.3455], ["H", 0.5, 0.8333, 0.3455], ["H", 0.6667, 0.6667, 0.3455], ["H", 0.6667, 0.1667, 0.3455], ["H", 0.8333, 0.5, 0.3455], ["H", 0.0, 0.8333, 0.3455], ["H", 1.0, 0.3333, 0.3455], ["Ga", 0.9982, 0.4972, 0.999], ["Ga", 0.1671, 0.83, 0.9988], ["Ga", 0.9994, 0.9971, 0.0002], ["Ga", 0.1631, 0.3277, 0.0001], ["Ga", 0.333, 0.6642, 0.999], ["Ga", 0.3282, 0.1595, 0.0006], ["Ga", 0.5011, 0.4971, 0.0089], ["Ga", 0.6662, 0.8321, 0.0001], ["Ga", 0.4966, 0.996, 0.0004], ["Ga", 0.6679, 0.3304, 0.0001], ["Ga", 0.836, 0.6625, 0.0001], ["Ga", 0.8326, 0.1639, 0.0011], ["N", 0.1662, 0.6629, 0.0131], ["N", 0.3311, 0.9949, 0.0144], ["N", 0.165, 0.164, 0.0144], ["N", 0.3322, 0.4968, 0.0135], ["N", 0.4984, 0.8294, 0.0138], ["N", 0.4983, 0.328, 0.014], ["N", 0.6684, 0.6653, 0.0141], ["N", 0.8335, 0.9975, 0.0144], ["N", 0.6645, 0.1621, 0.0142], ["N", 0.8316, 0.4961, 0.0144], ["N", 0.0017, 0.8314, 0.0137], ["N", 0.9997, 0.3322, 0.0139], ["Ga", 0.1663, 0.6665, 0.0554], ["Ga", 0.3328, 0.9985, 0.0561], ["Ga", 0.1663, 0.1662, 0.0562], ["Ga", 0.3309, 0.5, 0.0568], ["Ga", 0.4999, 0.8331, 0.0558], ["Ga", 0.5, 0.3303, 0.057], ["Ga", 0.6696, 0.6691, 0.057], ["Ga", 0.8341, 0.0002, 0.0562], ["Ga", 0.6664, 0.1656, 0.0561], ["Ga", 0.8336, 0.4995, 0.056], ["Ga", 0.0013, 0.8337, 0.0558], ["Ga", 0.9997, 0.3336, 0.0559], ["N", 0.0, 0.5, 0.0699], ["N", 0.1667, 0.8333, 0.0699], ["N", 0.0, 0.0, 0.0699], ["N", 0.1667, 0.3333, 0.0699], ["N", 0.3333, 0.6667, 0.0699], ["N", 0.3333, 0.1667, 0.0699], ["N", 0.5, 0.5, 0.0699], ["N", 0.6667, 0.8333, 0.0699], ["N", 0.5, 0.0, 0.0699], ["N", 0.6667, 0.3333, 0.0699], ["N", 0.8333, 0.6667, 0.0699], ["N", 0.8333, 0.1667, 0.0699], ["Ga", 0.0, 0.5, 0.1121], ["Ga", 0.1667, 0.8333, 0.1121], ["Ga", 0.0, 0.0, 0.1121], ["Ga", 0.1667, 0.3333, 0.1121], ["Ga", 0.3333, 0.6667, 0.1121], ["Ga", 0.3333, 0.1667, 0.1121], ["Ga", 0.5, 0.5, 0.1121], ["Ga", 0.6667, 0.8333, 0.1121], ["Ga", 0.5, 0.0, 0.1121], ["Ga", 0.6667, 0.3333, 0.1121], ["Ga", 0.8333, 0.6667, 0.1121], ["Ga", 0.8333, 0.1667, 0.1121], ["N", 0.1667, 0.6667, 0.1259], ["N", 0.3333, 1.0, 0.1259], ["N", 0.1667, 0.1667, 0.1259], ["N", 0.3333, 0.5, 0.1259], ["N", 0.5, 0.8333, 0.1259], ["N", 0.5, 0.3333, 0.1259], ["N", 0.6667, 0.6667, 0.1259], ["N", 0.8333, 1.0, 0.1259], ["N", 0.6667, 0.1667, 0.1259], ["N", 0.8333, 0.5, 0.1259], ["N", 0.0, 0.8333, 0.1259], ["N", 1.0, 0.3333, 0.1259], ["Ga", 0.1667, 0.6667, 0.1682], ["Ga", 0.3333, 1.0, 0.1682], ["Ga", 0.1667, 0.1667, 0.1682], ["Ga", 0.3333, 0.5, 0.1682], ["Ga", 0.5, 0.8333, 0.1682], ["Ga", 0.5, 0.3333, 0.1682], ["Ga", 0.6667, 0.6667, 0.1682], ["Ga", 0.8333, 1.0, 0.1682], ["Ga", 0.6667, 0.1667, 0.1682], ["Ga", 0.8333, 0.5, 0.1682], ["Ga", 0.0, 0.8333, 0.1682], ["Ga", 1.0, 0.3333, 0.1682], ["N", 0.0, 0.5, 0.182], ["N", 0.1667, 0.8333, 0.182], ["N", 0.0, 0.0, 0.182], ["N", 0.1667, 0.3333, 0.182], ["N", 0.3333, 0.6667, 0.182], ["N", 0.3333, 0.1667, 0.182], ["N", 0.5, 0.5, 0.182], ["N", 0.6667, 0.8333, 0.182], ["N", 0.5, 0.0, 0.182], ["N", 0.6667, 0.3333, 0.182], ["N", 0.8333, 0.6667, 0.182], ["N", 0.8333, 0.1667, 0.182], ["Ga", 0.0, 0.5, 0.2242], ["Ga", 0.1667, 0.8333, 0.2242], ["Ga", 0.0, 0.0, 0.2242], ["Ga", 0.1667, 0.3333, 0.2242], ["Ga", 0.3333, 0.6667, 0.2242], ["Ga", 0.3333, 0.1667, 0.2242], ["Ga", 0.5, 0.5, 0.2242], ["Ga", 0.6667, 0.8333, 0.2242], ["Ga", 0.5, 0.0, 0.2242], ["Ga", 0.6667, 0.3333, 0.2242], ["Ga", 0.8333, 0.6667, 0.2242], ["Ga", 0.8333, 0.1667, 0.2242], ["N", 0.1667, 0.6667, 0.2381], ["N", 0.3333, 1.0, 0.2381], ["N", 0.1667, 0.1667, 0.2381], ["N", 0.3333, 0.5, 0.2381], ["N", 0.5, 0.8333, 0.2381], ["N", 0.5, 0.3333, 0.2381], ["N", 0.6667, 0.6667, 0.2381], ["N", 0.8333, 1.0, 0.2381], ["N", 0.6667, 0.1667, 0.2381], ["N", 0.8333, 0.5, 0.2381], ["N", 0.0, 0.8333, 0.2381], ["N", 1.0, 0.3333, 0.2381], ["H", 0.3333, 1.0, 0.2601], ["H", 0.1667, 0.1667, 0.2601], ["H", 0.3333, 0.5, 0.2601], ["H", 0.5, 0.8333, 0.2601], ["H", 0.6667, 0.6667, 0.2601], ["H", 0.6667, 0.1667, 0.2601], ["H", 0.8333, 0.5, 0.2601], ["H", 0.0, 0.8333, 0.2601], ["H", 1.0, 0.3333, 0.2601], ["O", 0.1644, 0.3219, 0.9604], ["O", 0.1589, 0.6761, 0.9066], ["Sc", 0.8237, 0.0198, 0.6645], ["O", 0.6547, 0.1602, 0.9151], ["Sc", 0.4707, 0.2983, 0.8236], ["O", 0.9285, 0.0427, 0.7538], ["O", 0.2363, 0.4601, 0.8907], ["O", 0.1356, 0.9621, 0.7091], ["O", 0.5734, 0.2882, 0.7024], ["O", 0.4706, 0.9413, 0.8367], ["O", 0.6784, 0.8403, 0.9609], ["Sc", 0.964, 0.8967, 0.7324], ["O", 0.3898, 0.6269, 0.756], ["O", 0.3281, 0.3282, 0.8503], ["Sc", 0.3226, 0.1961, 0.882], ["Sc", 0.0602, 0.4678, 0.8822], ["O", 0.5466, 0.2985, 0.8682], ["Sc", 0.6486, 0.4643, 0.898], ["O", 0.6603, 0.846, 0.6469], ["Sc", 0.0035, 0.1713, 0.9359], ["O", 0.5026, 0.1651, 0.7572], ["O", 0.141, 0.7985, 0.821], ["La", 0.9797, 0.0794, 0.8648], ["O", 0.3528, 0.1046, 0.8086], ["O", 0.1706, 0.5706, 0.8468], ["O", 0.6346, 0.9845, 0.7457], ["La", 0.686, 0.6855, 0.6878], ["O", 0.9553, 0.468, 0.7865], ["O", 0.6733, 0.6569, 0.9086], ["La", 0.3437, 0.4703, 0.9303], ["O", 0.6734, 0.0624, 0.6888], ["La", 0.6527, 0.1406, 0.864], ["Sc", 0.8271, 0.0945, 0.7249], ["La", 0.8372, 0.3197, 0.6741], ["O", 0.0894, 0.9079, 0.7672], ["O", 0.9974, 0.8292, 0.915], ["Sc", 0.461, 0.8046, 0.7354], ["Sc", 0.8302, 0.9903, 0.7912], ["O", 0.1484, 0.1543, 0.9089], ["Sc", 0.6372, 0.8051, 0.8902], ["O", 0.968, 0.3001, 0.9113], ["Sc", 0.1618, 0.9957, 0.934], ["O", 0.7239, 0.946, 0.8578], ["O", 0.1774, 0.0248, 0.8583], ["Sc", 0.4896, 0.1706, 0.9374], ["O", 0.3221, 0.1349, 0.9618], ["O", 0.3341, 0.03, 0.908], ["O", 0.8398, 0.6855, 0.6494], ["La", 0.4549, 0.3398, 0.7413], ["O", 0.8182, 0.1656, 0.6402], ["O", 0.6582, 0.3115, 0.961], ["O", 0.7402, 0.0986, 0.803], ["Sc", 0.8367, 0.304, 0.811], ["Sc", 0.502, 0.0599, 0.7927], ["La", 0.8709, 0.5182, 0.7458], ["O", 0.82, 0.9791, 0.9132], ["O", 0.8977, 0.2959, 0.8521], ["Sc", 0.5565, 0.8157, 0.8292], ["O", 0.5058, 0.8504, 0.9113], ["O", 0.0007, 0.9991, 0.9599], ["O", 0.4712, 0.7088, 0.696], ["Sc", 0.5041, 0.3273, 0.6655], ["O", 0.4876, 0.9858, 0.96], ["O", 0.1715, 0.8232, 0.9582], ["Sc", 0.5842, 0.125, 0.7225], ["O", 0.9745, 0.4956, 0.96], ["Sc", 0.3287, 0.8007, 0.9353], ["O", 0.9876, 0.0093, 0.6458], ["Sc", 0.1427, 0.9726, 0.8096], ["O", 0.8068, 0.2843, 0.7279], ["O", 0.1089, 0.6765, 0.7394], ["O", 0.193, 0.3549, 0.6471], ["Sc", 0.8291, 0.8154, 0.9372], ["La", 0.2413, 0.8436, 0.8638], ["Sc", 0.3261, 0.5142, 0.8493], ["O", 0.5125, 0.5102, 0.6476], ["O", 0.8208, 0.9117, 0.7032], ["La", 0.2013, 0.6472, 0.7923], ["O", 0.3962, 0.6324, 0.8123], ["La", 0.1569, 0.161, 0.678], ["O", 0.6629, 0.3284, 0.6447], ["Sc", 0.9921, 0.6564, 0.9331], ["O", 0.3366, 0.6549, 0.9591], ["O", 0.5054, 0.6743, 0.8624], ["Sc", 0.3509, 0.5176, 0.668], ["Sc", 0.8283, 0.3299, 0.9358], ["O", 0.6393, 0.2613, 0.8166], ["O", 0.8832, 0.6972, 0.7132], ["O", 0.9634, 0.1897, 0.6915], ["Sc", 0.5283, 0.6112, 0.7792], ["O", 0.3675, 0.3688, 0.6949], ["O", 0.3407, 0.1743, 0.6463], ["Sc", 0.6614, 0.9955, 0.9385], ["O", 0.4683, 0.344, 0.9187], ["O", 0.9991, 0.5261, 0.6488], ["La", 0.0437, 0.739, 0.6731], ["O", 0.6731, 0.7964, 0.7973], ["O", 0.8324, 0.1621, 0.9608], ["La", 0.4602, 0.8803, 0.6653], ["O", 0.3602, 0.87, 0.7716], ["O", 0.8381, 0.4833, 0.9076], ["O", 0.4726, 0.4169, 0.7923], ["O", 0.2336, 0.8604, 0.6447], ["O", 0.63, 0.5582, 0.7448], ["O", 0.8469, 0.6729, 0.961], ["Sc", 0.2271, 0.8837, 0.7411], ["O", 0.3929, 0.9231, 0.7119], ["O", 0.9845, 0.0216, 0.8186], ["O", 0.3396, 0.6613, 0.644]]}, "structure_after_r2scan": {"lattice_angstrom": [[9.567, 5.524, 0.0], [-9.567, 5.524, 0.0], [0.0, 0.0, 46.329]], "sites_fractional": [["Ga", 0.0023, 0.5078, 0.6086], ["Ga", 0.1774, 0.8384, 0.6064], ["Ga", 0.0003, 0.0007, 0.6063], ["Ga", 0.1692, 0.3378, 0.6074], ["Ga", 0.3294, 0.6634, 0.6045], ["Ga", 0.3345, 0.1716, 0.6064], ["Ga", 0.5035, 0.5058, 0.6067], ["Ga", 0.6677, 0.8359, 0.6067], ["Ga", 0.5032, 0.0066, 0.5954], ["Ga", 0.6692, 0.338, 0.6052], ["Ga", 0.8331, 0.6697, 0.6094], ["Ga", 0.8387, 0.1707, 0.6015], ["N", 0.167, 0.6687, 0.5915], ["N", 0.336, 0.0076, 0.5906], ["N", 0.1668, 0.1692, 0.5925], ["N", 0.3368, 0.5011, 0.5915], ["N", 0.4997, 0.8356, 0.5916], ["N", 0.5013, 0.338, 0.5921], ["N", 0.6694, 0.6711, 0.5927], ["N", 0.8337, 0.9989, 0.5908], ["N", 0.6704, 0.173, 0.5897], ["N", 0.8354, 0.5056, 0.5927], ["N", 0.0048, 0.8344, 0.5936], ["N", 0.0062, 0.3431, 0.5921], ["Ga", 0.1656, 0.6661, 0.5499], ["Ga", 0.3304, 0.0008, 0.5484], ["Ga", 0.1662, 0.1673, 0.5504], ["Ga", 0.3338, 0.499, 0.5499], ["Ga", 0.5002, 0.8308, 0.5488], ["Ga", 0.4999, 0.3343, 0.5501], ["Ga", 0.6676, 0.6666, 0.5505], ["Ga", 0.8336, 0.9987, 0.5494], ["Ga", 0.6693, 0.1702, 0.5478], ["Ga", 0.8348, 0.5021, 0.5507], ["Ga", 0.9997, 0.8327, 0.551], ["Ga", 0.0031, 0.337, 0.5501], ["N", 0.0, 0.5, 0.5357], ["N", 0.1667, 0.8333, 0.5357], ["N", 0.0, 0.0, 0.5357], ["N", 0.1667, 0.3333, 0.5357], ["N", 0.3333, 0.6667, 0.5357], ["N", 0.3333, 0.1667, 0.5357], ["N", 0.5, 0.5, 0.5357], ["N", 0.6667, 0.8333, 0.5357], ["N", 0.5, 0.0, 0.5357], ["N", 0.6667, 0.3333, 0.5357], ["N", 0.8333, 0.6667, 0.5357], ["N", 0.8333, 0.1667, 0.5357], ["Ga", 0.0, 0.5, 0.4935], ["Ga", 0.1667, 0.8333, 0.4935], ["Ga", 0.0, 0.0, 0.4935], ["Ga", 0.1667, 0.3333, 0.4935], ["Ga", 0.3333, 0.6667, 0.4935], ["Ga", 0.3333, 0.1667, 0.4935], ["Ga", 0.5, 0.5, 0.4935], ["Ga", 0.6667, 0.8333, 0.4935], ["Ga", 0.5, 0.0, 0.4935], ["Ga", 0.6667, 0.3333, 0.4935], ["Ga", 0.8333, 0.6667, 0.4935], ["Ga", 0.8333, 0.1667, 0.4935], ["N", 0.1667, 0.6667, 0.4797], ["N", 0.3333, 1.0, 0.4797], ["N", 0.1667, 0.1667, 0.4797], ["N", 0.3333, 0.5, 0.4797], ["N", 0.5, 0.8333, 0.4797], ["N", 0.5, 0.3333, 0.4797], ["N", 0.6667, 0.6667, 0.4797], ["N", 0.8333, 1.0, 0.4797], ["N", 0.6667, 0.1667, 0.4797], ["N", 0.8333, 0.5, 0.4797], ["N", 0.0, 0.8333, 0.4797], ["N", 1.0, 0.3333, 0.4797], ["Ga", 0.1667, 0.6667, 0.4374], ["Ga", 0.3333, 1.0, 0.4374], ["Ga", 0.1667, 0.1667, 0.4374], ["Ga", 0.3333, 0.5, 0.4374], ["Ga", 0.5, 0.8333, 0.4374], ["Ga", 0.5, 0.3333, 0.4374], ["Ga", 0.6667, 0.6667, 0.4374], ["Ga", 0.8333, 1.0, 0.4374], ["Ga", 0.6667, 0.1667, 0.4374], ["Ga", 0.8333, 0.5, 0.4374], ["Ga", 0.0, 0.8333, 0.4374], ["Ga", 1.0, 0.3333, 0.4374], ["N", 0.0, 0.5, 0.4236], ["N", 0.1667, 0.8333, 0.4236], ["N", 0.0, 0.0, 0.4236], ["N", 0.1667, 0.3333, 0.4236], ["N", 0.3333, 0.6667, 0.4236], ["N", 0.3333, 0.1667, 0.4236], ["N", 0.5, 0.5, 0.4236], ["N", 0.6667, 0.8333, 0.4236], ["N", 0.5, 0.0, 0.4236], ["N", 0.6667, 0.3333, 0.4236], ["N", 0.8333, 0.6667, 0.4236], ["N", 0.8333, 0.1667, 0.4236], ["Ga", 0.0, 0.5, 0.3814], ["Ga", 0.1667, 0.8333, 0.3814], ["Ga", 0.0, 0.0, 0.3814], ["Ga", 0.1667, 0.3333, 0.3814], ["Ga", 0.3333, 0.6667, 0.3814], ["Ga", 0.3333, 0.1667, 0.3814], ["Ga", 0.5, 0.5, 0.3814], ["Ga", 0.6667, 0.8333, 0.3814], ["Ga", 0.5, 0.0, 0.3814], ["Ga", 0.6667, 0.3333, 0.3814], ["Ga", 0.8333, 0.6667, 0.3814], ["Ga", 0.8333, 0.1667, 0.3814], ["N", 0.1667, 0.6667, 0.3676], ["N", 0.3333, 1.0, 0.3676], ["N", 0.1667, 0.1667, 0.3676], ["N", 0.3333, 0.5, 0.3676], ["N", 0.5, 0.8333, 0.3676], ["N", 0.5, 0.3333, 0.3676], ["N", 0.6667, 0.6667, 0.3676], ["N", 0.8333, 1.0, 0.3676], ["N", 0.6667, 0.1667, 0.3676], ["N", 0.8333, 0.5, 0.3676], ["N", 0.0, 0.8333, 0.3676], ["N", 1.0, 0.3333, 0.3676], ["H", 0.3333, 1.0, 0.3455], ["H", 0.1667, 0.1667, 0.3455], ["H", 0.3333, 0.5, 0.3455], ["H", 0.5, 0.8333, 0.3455], ["H", 0.6667, 0.6667, 0.3455], ["H", 0.6667, 0.1667, 0.3455], ["H", 0.8333, 0.5, 0.3455], ["H", 0.0, 0.8333, 0.3455], ["H", 1.0, 0.3333, 0.3455], ["Ga", 0.9974, 0.4974, 0.9987], ["Ga", 0.1664, 0.8301, 0.9984], ["Ga", 0.9983, 0.9966, 0.9997], ["Ga", 0.1609, 0.3264, 0.0], ["Ga", 0.3323, 0.6642, 0.9985], ["Ga", 0.3269, 0.1589, 0.0004], ["Ga", 0.5005, 0.4974, 0.0083], ["Ga", 0.6657, 0.8325, 0.9998], ["Ga", 0.4957, 0.9959, 1.0], ["Ga", 0.667, 0.3307, 0.9996], ["Ga", 0.8352, 0.6626, 0.9996], ["Ga", 0.8314, 0.1636, 0.0007], ["N", 0.1658, 0.6632, 0.0129], ["N", 0.3305, 0.9947, 0.0143], ["N", 0.1639, 0.163, 0.0143], ["N", 0.331, 0.4963, 0.0133], ["N", 0.4978, 0.8294, 0.0136], ["N", 0.4972, 0.328, 0.0138], ["N", 0.668, 0.6657, 0.0139], ["N", 0.8331, 0.9977, 0.0142], ["N", 0.6635, 0.1622, 0.014], ["N", 0.8309, 0.4964, 0.0142], ["N", 0.001, 0.8313, 0.0135], ["N", 0.9982, 0.332, 0.0138], ["Ga", 0.1661, 0.6665, 0.0552], ["Ga", 0.3326, 0.9983, 0.0559], ["Ga", 0.1659, 0.1658, 0.056], ["Ga", 0.3307, 0.4999, 0.0565], ["Ga", 0.4996, 0.8332, 0.0556], ["Ga", 0.4998, 0.3302, 0.0567], ["Ga", 0.6696, 0.6692, 0.0567], ["Ga", 0.834, 0.0003, 0.0559], ["Ga", 0.6662, 0.1656, 0.0558], ["Ga", 0.8335, 0.4996, 0.0558], ["Ga", 0.0012, 0.8337, 0.0555], ["Ga", 0.9993, 0.3336, 0.0557], ["N", 0.0, 0.5, 0.0699], ["N", 0.1667, 0.8333, 0.0699], ["N", 0.0, 0.0, 0.0699], ["N", 0.1667, 0.3333, 0.0699], ["N", 0.3333, 0.6667, 0.0699], ["N", 0.3333, 0.1667, 0.0699], ["N", 0.5, 0.5, 0.0699], ["N", 0.6667, 0.8333, 0.0699], ["N", 0.5, 0.0, 0.0699], ["N", 0.6667, 0.3333, 0.0699], ["N", 0.8333, 0.6667, 0.0699], ["N", 0.8333, 0.1667, 0.0699], ["Ga", 0.0, 0.5, 0.1121], ["Ga", 0.1667, 0.8333, 0.1121], ["Ga", 0.0, 0.0, 0.1121], ["Ga", 0.1667, 0.3333, 0.1121], ["Ga", 0.3333, 0.6667, 0.1121], ["Ga", 0.3333, 0.1667, 0.1121], ["Ga", 0.5, 0.5, 0.1121], ["Ga", 0.6667, 0.8333, 0.1121], ["Ga", 0.5, 0.0, 0.1121], ["Ga", 0.6667, 0.3333, 0.1121], ["Ga", 0.8333, 0.6667, 0.1121], ["Ga", 0.8333, 0.1667, 0.1121], ["N", 0.1667, 0.6667, 0.1259], ["N", 0.3333, 1.0, 0.1259], ["N", 0.1667, 0.1667, 0.1259], ["N", 0.3333, 0.5, 0.1259], ["N", 0.5, 0.8333, 0.1259], ["N", 0.5, 0.3333, 0.1259], ["N", 0.6667, 0.6667, 0.1259], ["N", 0.8333, 1.0, 0.1259], ["N", 0.6667, 0.1667, 0.1259], ["N", 0.8333, 0.5, 0.1259], ["N", 0.0, 0.8333, 0.1259], ["N", 1.0, 0.3333, 0.1259], ["Ga", 0.1667, 0.6667, 0.1682], ["Ga", 0.3333, 1.0, 0.1682], ["Ga", 0.1667, 0.1667, 0.1682], ["Ga", 0.3333, 0.5, 0.1682], ["Ga", 0.5, 0.8333, 0.1682], ["Ga", 0.5, 0.3333, 0.1682], ["Ga", 0.6667, 0.6667, 0.1682], ["Ga", 0.8333, 1.0, 0.1682], ["Ga", 0.6667, 0.1667, 0.1682], ["Ga", 0.8333, 0.5, 0.1682], ["Ga", 0.0, 0.8333, 0.1682], ["Ga", 1.0, 0.3333, 0.1682], ["N", 0.0, 0.5, 0.182], ["N", 0.1667, 0.8333, 0.182], ["N", 0.0, 0.0, 0.182], ["N", 0.1667, 0.3333, 0.182], ["N", 0.3333, 0.6667, 0.182], ["N", 0.3333, 0.1667, 0.182], ["N", 0.5, 0.5, 0.182], ["N", 0.6667, 0.8333, 0.182], ["N", 0.5, 0.0, 0.182], ["N", 0.6667, 0.3333, 0.182], ["N", 0.8333, 0.6667, 0.182], ["N", 0.8333, 0.1667, 0.182], ["Ga", 0.0, 0.5, 0.2242], ["Ga", 0.1667, 0.8333, 0.2242], ["Ga", 0.0, 0.0, 0.2242], ["Ga", 0.1667, 0.3333, 0.2242], ["Ga", 0.3333, 0.6667, 0.2242], ["Ga", 0.3333, 0.1667, 0.2242], ["Ga", 0.5, 0.5, 0.2242], ["Ga", 0.6667, 0.8333, 0.2242], ["Ga", 0.5, 0.0, 0.2242], ["Ga", 0.6667, 0.3333, 0.2242], ["Ga", 0.8333, 0.6667, 0.2242], ["Ga", 0.8333, 0.1667, 0.2242], ["N", 0.1667, 0.6667, 0.2381], ["N", 0.3333, 1.0, 0.2381], ["N", 0.1667, 0.1667, 0.2381], ["N", 0.3333, 0.5, 0.2381], ["N", 0.5, 0.8333, 0.2381], ["N", 0.5, 0.3333, 0.2381], ["N", 0.6667, 0.6667, 0.2381], ["N", 0.8333, 1.0, 0.2381], ["N", 0.6667, 0.1667, 0.2381], ["N", 0.8333, 0.5, 0.2381], ["N", 0.0, 0.8333, 0.2381], ["N", 1.0, 0.3333, 0.2381], ["H", 0.3333, 1.0, 0.2601], ["H", 0.1667, 0.1667, 0.2601], ["H", 0.3333, 0.5, 0.2601], ["H", 0.5, 0.8333, 0.2601], ["H", 0.6667, 0.6667, 0.2601], ["H", 0.6667, 0.1667, 0.2601], ["H", 0.8333, 0.5, 0.2601], ["H", 0.0, 0.8333, 0.2601], ["H", 1.0, 0.3333, 0.2601], ["O", 0.1559, 0.3157, 0.9607], ["O", 0.1569, 0.676, 0.9067], ["Sc", 0.8202, 0.0135, 0.6645], ["O", 0.6514, 0.1608, 0.9152], ["Sc", 0.4724, 0.3047, 0.8233], ["O", 0.9232, 0.0384, 0.754], ["O", 0.228, 0.4555, 0.8902], ["O", 0.1267, 0.9565, 0.7085], ["O", 0.5804, 0.2983, 0.7027], ["O", 0.4675, 0.9427, 0.8366], ["O", 0.677, 0.8404, 0.9607], ["Sc", 0.9581, 0.8921, 0.7333], ["O", 0.371, 0.6328, 0.7576], ["O", 0.3274, 0.3307, 0.8495], ["Sc", 0.3208, 0.1983, 0.8815], ["Sc", 0.0536, 0.4667, 0.8823], ["O", 0.5443, 0.3018, 0.8685], ["Sc", 0.6474, 0.4638, 0.8984], ["O", 0.6542, 0.8467, 0.6461], ["Sc", 0.9967, 0.1664, 0.9355], ["O", 0.526, 0.1837, 0.7577], ["O", 0.1407, 0.805, 0.8207], ["La", 0.9754, 0.0856, 0.8641], ["O", 0.3539, 0.1151, 0.8065], ["O", 0.1631, 0.5707, 0.847], ["O", 0.6322, 0.9853, 0.7446], ["La", 0.6728, 0.6778, 0.6914], ["O", 0.9549, 0.4685, 0.7868], ["O", 0.6765, 0.6584, 0.9076], ["La", 0.3318, 0.4594, 0.9302], ["O", 0.6726, 0.0627, 0.6875], ["La", 0.6462, 0.1391, 0.8643], ["Sc", 0.8252, 0.0909, 0.7247], ["La", 0.8385, 0.3166, 0.6732], ["O", 0.0893, 0.9109, 0.7669], ["O", 0.9964, 0.8288, 0.9146], ["Sc", 0.4531, 0.8087, 0.7361], ["Sc", 0.824, 0.9903, 0.7913], ["O", 0.1467, 0.156, 0.9089], ["Sc", 0.635, 0.8043, 0.8898], ["O", 0.9631, 0.2969, 0.9112], ["Sc", 0.1595, 0.9961, 0.9336], ["O", 0.7212, 0.9437, 0.8569], ["O", 0.1787, 0.0296, 0.8573], ["Sc", 0.4865, 0.1703, 0.9372], ["O", 0.3189, 0.1346, 0.9616], ["O", 0.3321, 0.0323, 0.9075], ["O", 0.8307, 0.6809, 0.6492], ["La", 0.4547, 0.3412, 0.7417], ["O", 0.8281, 0.1659, 0.6399], ["O", 0.6559, 0.3129, 0.9606], ["O", 0.737, 0.1034, 0.8016], ["Sc", 0.8348, 0.3054, 0.8118], ["Sc", 0.5047, 0.0666, 0.7926], ["La", 0.8809, 0.5102, 0.7446], ["O", 0.8162, 0.9779, 0.9131], ["O", 0.8954, 0.2897, 0.8523], ["Sc", 0.5504, 0.8143, 0.8296], ["O", 0.5041, 0.8534, 0.9107], ["O", 0.9975, 0.9965, 0.9596], ["O", 0.4598, 0.7061, 0.6965], ["Sc", 0.5034, 0.3277, 0.6657], ["O", 0.4848, 0.985, 0.9598], ["O", 0.1699, 0.823, 0.9579], ["Sc", 0.587, 0.1292, 0.7219], ["O", 0.9747, 0.4952, 0.9597], ["Sc", 0.3265, 0.7987, 0.9349], ["O", 0.9863, 0.0023, 0.6458], ["Sc", 0.1441, 0.9801, 0.8096], ["O", 0.8121, 0.2815, 0.7263], ["O", 0.1117, 0.6776, 0.7385], ["O", 0.1912, 0.3523, 0.6467], ["Sc", 0.8264, 0.8136, 0.9366], ["La", 0.2347, 0.8434, 0.8639], ["Sc", 0.3193, 0.5137, 0.8496], ["O", 0.508, 0.5071, 0.6475], ["O", 0.816, 0.9074, 0.7033], ["La", 0.2016, 0.6524, 0.7926], ["O", 0.3907, 0.6308, 0.8128], ["La", 0.1547, 0.1576, 0.6782], ["O", 0.6589, 0.3224, 0.6443], ["Sc", 0.9911, 0.656, 0.9329], ["O", 0.3352, 0.6538, 0.9588], ["O", 0.4988, 0.6735, 0.8629], ["Sc", 0.3453, 0.5138, 0.6682], ["Sc", 0.8264, 0.3292, 0.9358], ["O", 0.6395, 0.2643, 0.8183], ["O", 0.8752, 0.6912, 0.715], ["O", 0.963, 0.1838, 0.6913], ["Sc", 0.5159, 0.6142, 0.7787], ["O", 0.3646, 0.3653, 0.6947], ["O", 0.34, 0.175, 0.6461], ["Sc", 0.6577, 0.9944, 0.9381], ["O", 0.4658, 0.344, 0.9187], ["O", 0.9953, 0.5263, 0.6482], ["La", 0.0334, 0.7426, 0.6727], ["O", 0.6638, 0.7979, 0.7966], ["O", 0.8286, 0.1608, 0.9607], ["La", 0.4544, 0.8743, 0.6661], ["O", 0.3599, 0.8806, 0.7709], ["O", 0.84, 0.4833, 0.9071], ["O", 0.4802, 0.4245, 0.7911], ["O", 0.2278, 0.855, 0.6446], ["O", 0.6001, 0.573, 0.7407], ["O", 0.8432, 0.6707, 0.9606], ["Sc", 0.223, 0.8846, 0.7406], ["O", 0.3928, 0.932, 0.712], ["O", 0.9831, 0.0271, 0.8181], ["O", 0.3382, 0.6572, 0.6434]]}, "definitions": "The barrier for holes is the channel's valence edge less the insulator's, and that for electrons is the insulator's conduction edge less the channel's. By our own rule, the glass's valence edge passes over one filled level for every 20 anions, which in oxides usually puts it 0.2 to 0.7 eV under the highest, and with nitrogen can put it further. Its conduction edge passes over up to as many empty levels that are spread over fewer than ten atoms.", "run_times": ["r²SCAN and HSE06 on the channel's crystal (4 atoms): 11 s on 16 vCPUs (Intel Xeon).", "melt, quench and vibrations of the glass with PET-MAD, 6 runs (100 atoms): 1,862 to 2,457 s each on 4 vCPUs (AMD EPYC).", "r²SCAN relaxation of the glass in the DFT code, 6 runs (100 atoms): 125 to 607 s each on 16 vCPUs (AMD EPYC, Intel Xeon).", "levels of the glass in the DFT code, once with HSE06 and twice with dielectric-dependent PBE0, 6 runs (100 atoms): 281 to 528 s each on 16 vCPUs (AMD EPYC).", "melt and quench of the insulator on the channel with PET-MAD, 10 runs (277 atoms): 1,142 to 1,616 s each on 16 vCPUs (AMD EPYC).", "r²SCAN relaxation of the stack in the DFT code, 10 runs (367 atoms): 373 to 1,009 s each on 16 vCPUs (AMD EPYC, Intel Xeon)."]}